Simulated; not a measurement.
{"formula": "Mg4ZrN4", "space_group": "P-1", "property": "point defect", "of": {"defect": "Zr vacancy"}, "method": {"name": "HSE06 supercell at one k-point, with the atoms held where r²SCAN left them after a search in PBEsol, and corrected for its size", "program": "VASP 6.6.1, with our DFT code for the band gap and the permittivities, and pydefect 0.10.1 for the correction"}, "notes": ["Charges from +4 to −4 were calculated, in a supercell of 72 atoms whose images lie 10.4 Å apart. There, at one mean-value k-point, away from Γ, VASP relaxed 78 defect structures with PBEsol, and then, with r²SCAN, the best at each charge that the defect held. A relaxation stops, often at its first step in the second functional, once it is predicted to gain under 4 meV more in the first or 8 meV in the second, and that gain is counted. One that runs out of steps may have up to 50 meV left. The size correction (after Kumagai and Oba) uses a static permittivity of 12.3 to 16.7 by axis.", "Only the nearest neighbours are listed, so longer bonds may be left out.", "The remaining notes are on the crystal's structure and ground state.", "The gap in r²SCAN is typically 20 to 30% too narrow, by our tests."], "caution": "Some of these results are doubtful; see the notes after them.", "structure": {"cell": {"a": 5.596, "b": 5.639, "c": 8.385, "alpha": 70.53, "beta": 81.18, "gamma": 67.37}, "sites": [["Mg", "2i", 0.2175, 0.3341, 0.2824], ["Mg", "2i", 0.2402, 0.5535, 0.9287], ["Mg", "2i", 0.2445, 0.9963, 0.0808], ["Mg", "2i", 0.2572, 0.7359, 0.5003], ["Zr", "2i", 0.2306, 0.1092, 0.7172], ["N", "2i", 0.0056, 0.0846, 0.3043], ["N", "2i", 0.0219, 0.3168, 0.8826], ["N", "2i", 0.3465, 0.3388, 0.4947], ["N", "2i", 0.4952, 0.8009, 0.8993]], "relaxed_in": "r²SCAN", "starting_structure": "a calculated one from the Materials Project"}, "values": {"host_band_gap_eV": 2.41, "stable_charges": [4, 2, 1, 0, -3, -4], "further_charges_may_be_stable": true, "transition_levels": [{"charges": "+4/+2", "above_valence_band_eV": 0.74, "below_conduction_band_eV": 1.66}, {"charges": "+2/+1", "above_valence_band_eV": 1.39, "below_conduction_band_eV": 1.02}, {"charges": "+1/0", "above_valence_band_eV": 1.98, "below_conduction_band_eV": 0.43}, {"charges": "0/-3", "above_valence_band_eV": 2.1, "below_conduction_band_eV": 0.31}, {"charges": "-3/-4", "above_valence_band_eV": 2.28, "below_conduction_band_eV": 0.13}]}, "ground_state": {"method": "r²SCAN", "program": "our DFT code", "energy_above_hull_meV_per_atom": 115, "magnetic_order": "none"}, "notes_on_the_results": {"notes": ["VASP then ran HSE06 on nine of the defect's structures and on the perfect cell, with the atoms held. Those are the states that were stable in r²SCAN or might become so, and the hybrid hasn't tested any other charge. The valence-band top is the perfect cell's highest level, moved by r²SCAN's step from its k-point to the true top, and the gap of 2.4 eV is HSE06's by our DFT code.", "As the Fermi level rises through the gap, the defect's charge goes from +4 to +2, then +1, then 0, then −3, then −4. (+4/+2) lies 0.74 eV above the valence-band top and 1.66 eV below the conduction-band bottom. It takes more than one electron at once (negative U), and there the charge +3 lies 0.18 eV higher. (+2/+1) lies 1.39 eV above the valence-band top and 1.02 eV below the conduction-band bottom. (+1/0) lies 1.98 eV above the valence-band top and 0.43 eV below the conduction-band bottom. (0/−3) lies 2.10 eV above the valence-band top and 0.31 eV below the conduction-band bottom. It takes more than one electron at once (negative U), and there the charge −1 lies 0.04 eV higher and −2 lies 0.52 eV higher. (−3/−4) lies 2.28 eV above the valence-band top and 0.13 eV below the conduction-band bottom.", "Counting from the valence-band top, the study from r²SCAN's energies, in the same gap, has (+4/+2) at 0.71 eV; (+2/+1) at 1.34 eV; (+1/−3) at 1.99 eV; (−3/−4) at 2.40 eV.", "At a charge of −4, one N atom nearby moves 1.8 Å away from the site, and then has 5 Mg at 2.02 to 2.28 Å. At a charge of −3, with one unpaired electron and 83% of the atoms' spin on two N, one N atom nearby moves 1.8 Å away from the site, and then has 5 Mg at 2.12 to 2.38 Å and 1 N at 2.52 Å. At a charge of 0, one N atom nearby moves 3.4 Å, into the empty site, and then has 1 N at 1.34 Å, while one other N atom moves 2.1 Å, and 3 atoms have between them formed 2 N–N bonds of 1.35 Å. At a charge of +1, with one unpaired electron and 48% of the atoms' spin on three N and one Mg, one N atom nearby moves 3.3 Å, into the empty site, and then has 1 N at 1.34 Å, while one other N atom moves 2.1 Å, and 3 atoms have between them formed 2 N–N bonds of 1.35 Å. At a charge of +2, one N atom nearby moves 1.8 Å, into the empty site, and then has 2 N at 1.31 to 1.35 Å, while 2 other N atoms move 0.9 to 1.0 Å.", "At a charge of 0, HSE06 leaves a force of 1.5 eV/Å, net of any in the perfect cell, on an atom, so that state might gain up to some tenths of an eV by relaxing.", "At a charge of −2 or above, the vacancy's holes can bond the anions around it in many ways. So further starting structures brought those anions together, or moved one towards the empty site. The most promising new structures, if any, were also relaxed in r²SCAN, and count where it finds them clearly lower. A still lower one isn't ruled out. That near the conduction-band bottom, and at so high a charge, (−3/−4) may not lie in the gap at all, given the error of the correction for the cell's size.", "HSE06 often makes so wide a gap too narrow, by a few tenths of an eV or, in the widest, by over 2 eV, so levels may lie further from one edge or both than is given, and one just inside the true gap may be missed."], "on_the_method": {"known_error": "This sort of defect wasn't checked systematically, but donors' levels deeper than 0.1 eV were 0.3 eV from measured ones on average, and anion vacancies' 0.5 eV."}}, "run_times": {"this_property": ["Our DFT code, r²SCAN single point (18 atoms, 48 k-points): 8 s on 4 vCPUs (AMD EPYC 9R45).", "Our DFT code, HSE06 single point with band energies (18 atoms, 48 k-points, bands at 2 k-points): 1.9 min on 16 vCPUs (AMD EPYC).", "Our DFT code, r²SCAN single point with band energies (18 atoms, 90 k-points, bands at 4 k-points): 8 s on 16 vCPUs (AMD EPYC).", "Our DFT code, r²SCAN DFPT Γ-point phonons, permittivity and Born charges with their ground state (18 atoms, 75 k-points, further k-points of its own for the field's response): 71 s on 16 vCPUs (AMD EPYC).", "pydefect, finite-size charge corrections, 89 runs: 1 to 3 s each on 4 vCPUs, summing to 3.3 min.", "Its runs, timed or not, include those on the perfect crystal, and the semilocal search for the defect's structures."]}}